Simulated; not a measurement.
{"formula": "MgF2", "space_group": "P4_2/mnm", "property": "an insulator's onset of absorption, refractive index and limiting solar efficiency", "method": {"name": "an absorption spectrum, starting from the crystal as relaxed in r²SCAN", "program": "dft", "settings": {"gap": "G0W0", "wavelength": 589, "thickness": 500}, "run_in": "r²SCAN", "by_quantity": ["optical gap: r²SCAN with independent particles and G₀W₀'s gap, where absorption reaches 1 per μm", "band gap: G₀W₀ from r²SCAN", "birefringence: r²SCAN with independent particles and G₀W₀'s gap, at 589 nm; in size", "birefringence: r²SCAN with independent particles and G₀W₀'s gap, at long wavelengths; in size", "electronic permittivity: r²SCAN with independent particles and G₀W₀'s gap; a mean over directions", "refractive index: r²SCAN with independent particles and G₀W₀'s gap, at 589 nm; a mean over directions", "refractive index: r²SCAN with independent particles and G₀W₀'s gap, at long wavelengths; a mean over directions"], "in_general": "Direct transitions are summed as independent particles, usually on r²SCAN's bands, and all are moved by one shift, to the chosen method's least direct gap. Excitons, local fields, phonons and spin–orbit coupling are left out. Abbe numbers are typically a quarter too high, and absorption near the edge is often only half the measured. The DFT code gives the shifted dielectric function and the gap's transitions, from few k-points, since it interpolates by k·p theory. Our own scripts work out the absorption, indices, Kane energy and a film's limiting efficiency under NREL's ASTM G173 spectrum.", "caveats": ["A shift to G₀W₀'s gap, with no excitons to draw the absorption back down, tends to make the index and its dispersion too low, most where the gap is wide."]}, "notes": ["A shift to G₀W₀'s gap, with no excitons to draw the absorption back down, tends to make the index and its dispersion too low, most where the gap is wide. Our tests of the index and the Abbe number were with HSE06's gap."], "structure": {"cell": {"a": 4.622, "c": 3.047}, "sites": [["Mg", "2a", 0, 0, 0], ["F", "4f", 0.3029, 0.3029, 0]], "relaxed_in": "r²SCAN", "starting_structure": "a measured one from the Crystallography Open Database"}, "values": {"photon_energy_at_which_absorption_reaches_1_per_μm_in_eV": "12.89 (0.32 eV above the gap)", "height_of_the_onset_of_absorption_above_the_band_gap_in_eV": 0.32, "Kane_energy_of_the_transition_across_the_least_direct_gap_in_eV": 0.0, "spread_of_the_onset_of_absorption_between_polarisations_in_eV": 0.38, "absorption_coefficient_at_589_nm_in_per_μm": 0, "limiting_solar_efficiency_of_a_film_500_nm_thick_in_%": 0, "refractive_index_at_589_nm": 1.33, "refractive_index_at_589_nm_if_that_lies_below_the_direct_gap": 1.33, "long-wave_refractive_index_by_independent_particles": 1.33, "electronic_permittivity_by_independent_particles": 1.77, "birefringence_at_589_nm": 0.011, "birefringence_at_589_nm_if_that_lies_below_the_direct_gap": 0.011, "long-wave_birefringence_by_independent_particles": 0.011, "Abbe_number": 197.5, "band_gap_by_G₀W₀_to_which_the_spectrum_is_moved_in_eV": 12.57}, "notes_on_the_results": {"notes": ["Optical spectrum by independent particles, in the DFT code with r²SCAN, without excitons, local fields, phonons or spin–orbit coupling. Every transition is moved up by 4.50 eV, which makes the least direct gap the same as in G₀W₀ from r²SCAN, 12.57 eV. That is also its band gap.", "The transition across r²SCAN's least direct gap, at Γ, is forbidden or nearly so: its Kane energy 2|p|²/m is under 0.01 eV. The first one at that point whose mean Kane energy is 1 eV or more lies 0.32 eV higher.", "Averaged over polarisations, absorption reaches 1 per μm (10⁴ cm⁻¹) at 12.89 eV, which is 0.32 eV above the band gap of 12.57 eV, and 10 per μm at 13.29 eV. At 589 nm (2.10 eV) there is none. Direct absorption that is under 1 per μm, but can still matter in a thick piece, begins at the least direct gap of 12.57 eV.", "Some polarisation reaches 1 per μm at 12.88 eV, and at 13.26 eV all of them do, a spread of 0.38 eV. By axis, it is first reached at 12.88 eV across c and 13.26 eV along c.", "Up to 20 eV, the mean ε₂ has a peak of 1.3 at 19.1 eV.", "With the ions held, the mean permittivity is 1.77 in the static limit, for a long-wave index of 1.33 and a birefringence of 0.011. At 589 nm the mean refractive index is 1.33 (1.33 across c and 1.34 along c), with a birefringence of 0.011. The mean index rises by 0.0017 from 656 to 486 nm, for an Abbe number of 197.5.", "So wide a gap takes little sunlight: a film 500 nm thick would have a limiting efficiency of 0.0%."]}, "run_times": {"this_calculation": ["G₀W₀@r²SCAN quasiparticle energies with their ground state, 6 runs (6 atoms): from 5 s (12 k-points, 172 bands, 100 eV screening cutoff) to 7.4 min (12 k-points, 1,206 bands, 400 eV screening cutoff) on 4 vCPUs (Intel Xeon), summing to 13 min.", "r²SCAN single point with band energies (6 atoms, 128 k-points, bands at 24 k-points): 2 s on 4 vCPUs (Intel Xeon).", "r²SCAN single point with independent-particle optics, 2 runs (6 atoms, 250 k-points): 3 s (1 k-point for the optics, 14 empty bands) and 21 s (20 empty bands) on 4 vCPUs (Intel Xeon).", "Together these used 53 vCPU-minutes."]}}